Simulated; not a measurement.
{"material": "amorphous Si₀.₅Ta₀.₅O₁.₉₃N₀.₂₁ on 4H-SiC", "family": "amorphous insulators on GaN and silicon carbide", "design": {"channel": "4H-SiC", "host": "Ta", "guest": "Si", "share": 0.5, "nitrogen": 0.1}, "what": "one periodic stack of amorphous Si₀.₅Ta₀.₅O₁.₉₃N₀.₂₁ and 4H-SiC(0001), with two interfaces", "formula": "Ta16C120H24N8O72Si136", "method": "Quenched from the melt with the learned potential PET-MAD, and partly relaxed in r²SCAN with the channel's inner planes held. The barriers use this stack's line-up, HSE06 edges for the channel, and dielectric-dependent PBE0 edges for the vibrating glass. The channel is two mirrored halves, whose backs are capped with hydrogen and face each other across a gap.", "check_against_measurements": {"summary": "Barriers for holes were compared with 18 photoemission values from three groups, mostly of simple oxides on GaN. A change of insulator within one group's values was 0.63 eV off, against 1.03 eV for predicting no change, but among the metal oxides alone it was hardly better than predicting no change. Barriers for electrons failed the same check (1.6 eV off, no better than no change), and oxynitrides, the interface's own dipole and the other properties are unchecked.", "properties": {"barrier for holes": {"bar": "missed, with an error in a change of 0.63 eV, where 0.5 was allowed and predicting no change gives 1.03", "least_change_taken_as_resolved": "0.65 eV"}}, "failed": {"barrier for electrons": "an error in a change of 1.63 eV, against a bar of 0.50 and 1.60 for predicting no change"}}, "known_limit": "Against 12 measured cases on GaN and SiC, ten of this method's conduction edges were within about 0.8 eV, as often high as low. MgO's was about 3 eV too low, and that of an oxide of Al and Ti 1.5 eV too high. So a change in the barrier for electrons between insulators was no better than predicting none.", "caveats": ["By our own rule, a cell is partly crystallised if its cations' strongest Bragg peak is over half a perfect crystal's. Glassy ones have 0.15 to 0.4 of it, and some lie between.", "The hybrid's gaps of these glasses can miss those of real films by about 2 eV either way. Silica's is 9.9 eV against a measured 8.9 (Afanas'ev and Stesmans, 2000), and MgO's barriers on GaN are 2.3 eV for holes and 0.1 for electrons, against a measured 1.2 and 2.8 (Supardan and colleagues, 2019)."], "against_photoemission": "This very pair wasn't compared. In the check's SiO₂ on 4H-SiC, the insulator's conduction edge over the channel's valence edge is 0.13 eV above one group's measured value, and the barrier for holes is 0.88 eV above one group's measured value. Nitrogen moves the valence edge, and this design may miss by another amount.", "quench_ps": 13.8, "partly_crystallised": false, "strongest_bragg_peak_of_the_cations": 0.283, "barriers_ev": {"electrons": 0.103, "holes": 2.909}, "r2scan_gap_at_one_k_point_ev": 1.967, "largest_force_left_ev_angstrom": 0.126, "structure_from_learned_potential": {"lattice_angstrom": [[9.228, 5.328, 0.0], [-9.228, 5.328, 0.0], [0.0, 0.0, 45.067]], "sites_fractional": [["Si", 0.9999, 0.4981, 0.6088], ["Si", 0.1652, 0.8336, 0.6082], ["Si", 0.9906, 0.0001, 0.6075], ["Si", 0.1631, 0.3375, 0.608], ["Si", 0.333, 0.6689, 0.606], ["Si", 0.3232, 0.1716, 0.6122], ["Si", 0.4975, 0.5049, 0.6066], ["Si", 0.6651, 0.8332, 0.6076], ["Si", 0.4968, 0.0014, 0.6079], ["Si", 0.6702, 0.3391, 0.6112], ["Si", 0.8255, 0.6656, 0.608], ["Si", 0.8279, 0.1615, 0.6071], ["C", 0.1636, 0.6665, 0.5937], ["C", 0.3298, 0.0057, 0.5956], ["C", 0.1619, 0.1689, 0.5951], ["C", 0.3292, 0.5008, 0.5931], ["C", 0.4995, 0.8364, 0.5933], ["C", 0.4974, 0.333, 0.5971], ["C", 0.6638, 0.6682, 0.5922], ["C", 0.8276, 0.9983, 0.5923], ["C", 0.6635, 0.1695, 0.5955], ["C", 0.834, 0.5012, 0.5951], ["C", 0.9977, 0.8339, 0.5955], ["C", 0.9953, 0.3315, 0.5939], ["Si", 0.1656, 0.6664, 0.5521], ["Si", 0.3326, 0.0019, 0.553], ["Si", 0.1663, 0.1671, 0.5528], ["Si", 0.3325, 0.5001, 0.5517], ["Si", 0.5004, 0.834, 0.5519], ["Si", 0.4995, 0.3323, 0.5535], ["Si", 0.6663, 0.6672, 0.5516], ["Si", 0.8322, 0.9994, 0.5515], ["Si", 0.6659, 0.1674, 0.5528], ["Si", 0.8333, 0.4999, 0.5529], ["Si", 0.9996, 0.8332, 0.5528], ["Si", 0.9992, 0.3329, 0.5522], ["C", 0.1667, 0.5, 0.5384], ["C", 0.3333, 0.8333, 0.5384], ["C", 0.1667, 1.0, 0.5384], ["C", 0.3333, 0.3333, 0.5384], ["C", 0.5, 0.6667, 0.5384], ["C", 0.5, 0.1667, 0.5384], ["C", 0.6667, 0.5, 0.5384], ["C", 0.8333, 0.8333, 0.5384], ["C", 0.6667, 1.0, 0.5384], ["C", 0.8333, 0.3333, 0.5384], ["C", 0.0, 0.6667, 0.5384], ["C", 0.0, 0.1667, 0.5384], ["Si", 0.1667, 0.5, 0.4963], ["Si", 0.3333, 0.8333, 0.4963], ["Si", 0.1667, 1.0, 0.4963], ["Si", 0.3333, 0.3333, 0.4963], ["Si", 0.5, 0.6667, 0.4963], ["Si", 0.5, 0.1667, 0.4963], ["Si", 0.6667, 0.5, 0.4963], ["Si", 0.8333, 0.8333, 0.4963], ["Si", 0.6667, 1.0, 0.4963], ["Si", 0.8333, 0.3333, 0.4963], ["Si", 0.0, 0.6667, 0.4963], ["Si", 0.0, 0.1667, 0.4963], ["C", 0.1667, 0.6667, 0.4823], ["C", 0.3333, 0.0, 0.4823], ["C", 0.1667, 0.1667, 0.4823], ["C", 0.3333, 0.5, 0.4823], ["C", 0.5, 0.8333, 0.4823], ["C", 0.5, 0.3333, 0.4823], ["C", 0.6667, 0.6667, 0.4823], ["C", 0.8333, 0.0, 0.4823], ["C", 0.6667, 0.1667, 0.4823], ["C", 0.8333, 0.5, 0.4823], ["C", 0.0, 0.8333, 0.4823], ["C", 0.0, 0.3333, 0.4823], ["Si", 0.1667, 0.6667, 0.4405], ["Si", 0.3333, 0.0, 0.4405], ["Si", 0.1667, 0.1667, 0.4405], ["Si", 0.3333, 0.5, 0.4405], ["Si", 0.5, 0.8333, 0.4405], ["Si", 0.5, 0.3333, 0.4405], ["Si", 0.6667, 0.6667, 0.4405], ["Si", 0.8333, 0.0, 0.4405], ["Si", 0.6667, 0.1667, 0.4405], ["Si", 0.8333, 0.5, 0.4405], ["Si", 0.0, 0.8333, 0.4405], ["Si", 0.0, 0.3333, 0.4405], ["C", 1.0, 0.5, 0.4266], ["C", 0.1667, 0.8333, 0.4266], ["C", 0.0, 0.0, 0.4266], ["C", 0.1667, 0.3333, 0.4266], ["C", 0.3333, 0.6667, 0.4266], ["C", 0.3333, 0.1667, 0.4266], ["C", 0.5, 0.5, 0.4266], ["C", 0.6667, 0.8333, 0.4266], ["C", 0.5, 1.0, 0.4266], ["C", 0.6667, 0.3333, 0.4266], ["C", 0.8333, 0.6667, 0.4266], ["C", 0.8333, 0.1667, 0.4266], ["Si", 1.0, 0.5, 0.3846], ["Si", 0.1667, 0.8333, 0.3846], ["Si", 0.0, 0.0, 0.3846], ["Si", 0.1667, 0.3333, 0.3846], ["Si", 0.3333, 0.6667, 0.3846], ["Si", 0.3333, 0.1667, 0.3846], ["Si", 0.5, 0.5, 0.3846], ["Si", 0.6667, 0.8333, 0.3846], ["Si", 0.5, 1.0, 0.3846], ["Si", 0.6667, 0.3333, 0.3846], ["Si", 0.8333, 0.6667, 0.3846], ["Si", 0.8333, 0.1667, 0.3846], ["C", 0.1667, 0.6667, 0.3706], ["C", 0.3333, 0.0, 0.3706], ["C", 0.1667, 0.1667, 0.3706], ["C", 0.3333, 0.5, 0.3706], ["C", 0.5, 0.8333, 0.3706], ["C", 0.5, 0.3333, 0.3706], ["C", 0.6667, 0.6667, 0.3706], ["C", 0.8333, 0.0, 0.3706], ["C", 0.6667, 0.1667, 0.3706], ["C", 0.8333, 0.5, 0.3706], ["C", 0.0, 0.8333, 0.3706], ["C", 0.0, 0.3333, 0.3706], ["H", 0.1667, 0.6667, 0.3469], ["H", 0.3333, 0.0, 0.3469], ["H", 0.1667, 0.1667, 0.3469], ["H", 0.3333, 0.5, 0.3469], ["H", 0.5, 0.8333, 0.3469], ["H", 0.5, 0.3333, 0.3469], ["H", 0.6667, 0.6667, 0.3469], ["H", 0.8333, 0.0, 0.3469], ["H", 0.6667, 0.1667, 0.3469], ["H", 0.8333, 0.5, 0.3469], ["H", 0.0, 0.8333, 0.3469], ["H", 0.0, 0.3333, 0.3469], ["Si", 0.0043, 0.5013, 0.0003], ["Si", 0.168, 0.8382, 0.9995], ["Si", 0.0073, 0.0056, 0.0046], ["Si", 0.1739, 0.3374, 0.0013], ["Si", 0.3373, 0.6677, 0.0002], ["Si", 0.3405, 0.1764, 0.9988], ["Si", 0.5081, 0.5044, 0.002], ["Si", 0.6759, 0.8378, 0.9996], ["Si", 0.5056, 0.0078, 0.9977], ["Si", 0.6732, 0.3293, 0.9968], ["Si", 0.8381, 0.6711, 0.9992], ["Si", 0.8345, 0.1654, 0.9986], ["C", 0.1701, 0.6707, 0.0133], ["C", 0.3369, 0.0052, 0.0119], ["C", 0.1755, 0.1734, 0.0153], ["C", 0.3392, 0.504, 0.0153], ["C", 0.5047, 0.8375, 0.0118], ["C", 0.5089, 0.3359, 0.0135], ["C", 0.6724, 0.671, 0.0141], ["C", 0.8376, 0.0035, 0.015], ["C", 0.6708, 0.1677, 0.014], ["C", 0.836, 0.5007, 0.012], ["C", 0.0034, 0.8345, 0.0156], ["C", 0.0032, 0.3338, 0.0133], ["Si", 0.167, 0.6675, 0.0556], ["Si", 0.3342, 0.0014, 0.0549], ["Si", 0.169, 0.1684, 0.0565], ["Si", 0.3342, 0.5007, 0.0564], ["Si", 0.5011, 0.8345, 0.0549], ["Si", 0.5019, 0.3331, 0.0554], ["Si", 0.6679, 0.6677, 0.0559], ["Si", 0.8332, 0.0007, 0.0562], ["Si", 0.6672, 0.167, 0.0553], ["Si", 0.8331, 0.4995, 0.0549], ["Si", 0.0004, 0.8327, 0.0565], ["Si", 0.9999, 0.3329, 0.0555], ["C", 0.1667, 0.5, 0.0697], ["C", 0.3333, 0.8333, 0.0697], ["C", 0.1667, 1.0, 0.0697], ["C", 0.3333, 0.3333, 0.0697], ["C", 0.5, 0.6667, 0.0697], ["C", 0.5, 0.1667, 0.0697], ["C", 0.6667, 0.5, 0.0697], ["C", 0.8333, 0.8333, 0.0697], ["C", 0.6667, 1.0, 0.0697], ["C", 0.8333, 0.3333, 0.0697], ["C", 0.0, 0.6667, 0.0697], ["C", 0.0, 0.1667, 0.0697], ["Si", 0.1667, 0.5, 0.1117], ["Si", 0.3333, 0.8333, 0.1117], ["Si", 0.1667, 1.0, 0.1117], ["Si", 0.3333, 0.3333, 0.1117], ["Si", 0.5, 0.6667, 0.1117], ["Si", 0.5, 0.1667, 0.1117], ["Si", 0.6667, 0.5, 0.1117], ["Si", 0.8333, 0.8333, 0.1117], ["Si", 0.6667, 1.0, 0.1117], ["Si", 0.8333, 0.3333, 0.1117], ["Si", 0.0, 0.6667, 0.1117], ["Si", 0.0, 0.1667, 0.1117], ["C", 0.1667, 0.6667, 0.1257], ["C", 0.3333, 0.0, 0.1257], ["C", 0.1667, 0.1667, 0.1257], ["C", 0.3333, 0.5, 0.1257], ["C", 0.5, 0.8333, 0.1257], ["C", 0.5, 0.3333, 0.1257], ["C", 0.6667, 0.6667, 0.1257], ["C", 0.8333, 0.0, 0.1257], ["C", 0.6667, 0.1667, 0.1257], ["C", 0.8333, 0.5, 0.1257], ["C", 0.0, 0.8333, 0.1257], ["C", 0.0, 0.3333, 0.1257], ["Si", 0.1667, 0.6667, 0.1676], ["Si", 0.3333, 0.0, 0.1676], ["Si", 0.1667, 0.1667, 0.1676], ["Si", 0.3333, 0.5, 0.1676], ["Si", 0.5, 0.8333, 0.1676], ["Si", 0.5, 0.3333, 0.1676], ["Si", 0.6667, 0.6667, 0.1676], ["Si", 0.8333, 0.0, 0.1676], ["Si", 0.6667, 0.1667, 0.1676], ["Si", 0.8333, 0.5, 0.1676], ["Si", 0.0, 0.8333, 0.1676], ["Si", 0.0, 0.3333, 0.1676], ["C", 1.0, 0.5, 0.1815], ["C", 0.1667, 0.8333, 0.1815], ["C", 0.0, 0.0, 0.1815], ["C", 0.1667, 0.3333, 0.1815], ["C", 0.3333, 0.6667, 0.1815], ["C", 0.3333, 0.1667, 0.1815], ["C", 0.5, 0.5, 0.1815], ["C", 0.6667, 0.8333, 0.1815], ["C", 0.5, 1.0, 0.1815], ["C", 0.6667, 0.3333, 0.1815], ["C", 0.8333, 0.6667, 0.1815], ["C", 0.8333, 0.1667, 0.1815], ["Si", 1.0, 0.5, 0.2235], ["Si", 0.1667, 0.8333, 0.2235], ["Si", 0.0, 0.0, 0.2235], ["Si", 0.1667, 0.3333, 0.2235], ["Si", 0.3333, 0.6667, 0.2235], ["Si", 0.3333, 0.1667, 0.2235], ["Si", 0.5, 0.5, 0.2235], ["Si", 0.6667, 0.8333, 0.2235], ["Si", 0.5, 1.0, 0.2235], ["Si", 0.6667, 0.3333, 0.2235], ["Si", 0.8333, 0.6667, 0.2235], ["Si", 0.8333, 0.1667, 0.2235], ["C", 0.1667, 0.6667, 0.2375], ["C", 0.3333, 0.0, 0.2375], ["C", 0.1667, 0.1667, 0.2375], ["C", 0.3333, 0.5, 0.2375], ["C", 0.5, 0.8333, 0.2375], ["C", 0.5, 0.3333, 0.2375], ["C", 0.6667, 0.6667, 0.2375], ["C", 0.8333, 0.0, 0.2375], ["C", 0.6667, 0.1667, 0.2375], ["C", 0.8333, 0.5, 0.2375], ["C", 0.0, 0.8333, 0.2375], ["C", 0.0, 0.3333, 0.2375], ["H", 0.1667, 0.6667, 0.2612], ["H", 0.3333, 0.0, 0.2612], ["H", 0.1667, 0.1667, 0.2612], ["H", 0.3333, 0.5, 0.2612], ["H", 0.5, 0.8333, 0.2612], ["H", 0.5, 0.3333, 0.2612], ["H", 0.6667, 0.6667, 0.2612], ["H", 0.8333, 0.0, 0.2612], ["H", 0.6667, 0.1667, 0.2612], ["H", 0.8333, 0.5, 0.2612], ["H", 0.0, 0.8333, 0.2612], ["H", 0.0, 0.3333, 0.2612], ["O", 0.8176, 0.1378, 0.6428], ["N", 0.6604, 0.5536, 0.7986], ["O", 0.7337, 0.9934, 0.7027], ["O", 0.0132, 0.4854, 0.6452], ["O", 0.9074, 0.9857, 0.9215], ["N", 0.8198, 0.3769, 0.769], ["Ta", 0.891, 0.0718, 0.6745], ["Si", 0.6623, 0.1443, 0.9413], ["O", 0.2585, 0.2333, 0.7556], ["O", 0.5201, 0.8123, 0.7398], ["O", 0.0203, 0.658, 0.788], ["N", 0.8518, 0.6936, 0.9616], ["Si", 0.7437, 0.9153, 0.8598], ["O", 0.2279, 0.7187, 0.7432], ["N", 0.2027, 0.3557, 0.963], ["N", 0.2215, 0.9439, 0.7586], ["O", 0.2719, 0.9152, 0.8791], ["Si", 0.7751, 0.9882, 0.9413], ["O", 0.8428, 0.8935, 0.8339], ["Ta", 0.14, 0.7012, 0.8873], ["O", 0.2953, 0.1823, 0.649], ["O", 0.8022, 0.1928, 0.8174], ["O", 0.2586, 0.8043, 0.8046], ["Si", 0.361, 0.3647, 0.9499], ["O", 0.0398, 0.2694, 0.7503], ["Ta", 0.2189, 0.4765, 0.8377], ["O", 0.0445, 0.8263, 0.9032], ["O", 0.5178, 0.1425, 0.842], ["O", 0.6687, 0.8257, 0.6439], ["O", 0.1535, 0.8487, 0.963], ["Si", 0.1027, 0.7051, 0.8215], ["O", 0.0894, 0.0217, 0.8617], ["O", 0.1894, 0.5343, 0.6921], ["O", 0.3422, 0.8216, 0.6917], ["O", 0.9669, 0.5524, 0.9053], ["O", 0.8668, 0.0784, 0.8729], ["O", 0.317, 0.6465, 0.9641], ["O", 0.6979, 0.291, 0.7035], ["O", 0.8816, 0.5607, 0.692], ["O", 0.7819, 0.3871, 0.8572], ["Ta", 0.5228, 0.5672, 0.8862], ["Si", 0.5018, 0.465, 0.8162], ["O", 0.502, 0.4987, 0.9657], ["O", 0.6821, 0.3054, 0.9608], ["O", 0.8813, 0.6999, 0.7424], ["O", 0.6542, 0.511, 0.904], ["Si", 0.2015, 0.3262, 0.7363], ["O", 0.7297, 0.1081, 0.7544], ["O", 0.6294, 0.4193, 0.7447], ["O", 0.0213, 0.7818, 0.8377], ["O", 0.4946, 0.525, 0.6417], ["Si", 0.7256, 0.4223, 0.6809], ["Ta", 0.6782, 0.1622, 0.8545], ["N", 0.1326, 0.6126, 0.8486], ["Ta", 0.2989, 0.1357, 0.7833], ["Ta", 0.048, 0.171, 0.8922], ["O", 0.8156, 0.7789, 0.6933], ["Si", 0.1843, 0.7806, 0.7713], ["O", 0.6946, 0.3514, 0.6474], ["O", 0.3348, 0.6867, 0.6423], ["O", 0.3788, 0.5188, 0.813], ["O", 0.0772, 0.4045, 0.8049], ["O", 0.6233, 0.9557, 0.8507], ["Ta", 0.7809, 0.5456, 0.77], ["O", 0.5102, 0.037, 0.7252], ["Si", 0.9145, 0.7156, 0.7063], ["O", 0.0614, 0.0776, 0.6913], ["O", 0.3927, 0.2913, 0.8105], ["O", 0.022, 0.0151, 0.9689], ["O", 0.6685, 0.7671, 0.88], ["O", 0.2469, 0.6511, 0.9101], ["N", 0.6769, 0.2247, 0.9052], ["O", 0.0561, 0.3241, 0.9122], ["O", 0.4836, 0.1667, 0.772], ["O", 0.3492, 0.2136, 0.9623], ["Si", 0.6269, 0.9767, 0.73], ["O", 0.6147, 0.4807, 0.6871], ["O", 0.7003, 0.8474, 0.9635], ["O", 0.2586, 0.3194, 0.7025], ["O", 0.0213, 0.4933, 0.9634], ["O", 0.1906, 0.8304, 0.6446], ["Ta", 0.6404, 0.2441, 0.7439], ["O", 0.1922, 0.1167, 0.9083], ["Ta", 0.166, 0.4924, 0.941], ["Ta", 0.7663, 0.4225, 0.8964], ["O", 0.1646, 0.3554, 0.6443], ["O", 0.1121, 0.0219, 0.8051], ["O", 0.5135, 0.0313, 0.9617], ["O", 0.5343, 0.477, 0.8522], ["O", 0.3197, 0.1098, 0.7015], ["Ta", 0.9087, 0.2718, 0.7823], ["O", 0.6562, 0.9953, 0.9208], ["O", 0.9755, 0.2718, 0.6858], ["O", 0.7947, 0.6537, 0.643], ["O", 0.362, 0.5739, 0.8687], ["N", 0.8137, 0.1447, 0.9606], ["Ta", 0.2781, 0.9343, 0.718], ["O", 0.4766, 0.9768, 0.6443], ["O", 0.4918, 0.6572, 0.6936], ["O", 0.966, 0.0015, 0.6426], ["O", 0.3027, 0.4976, 0.7444], ["Si", 0.0083, 0.9279, 0.8317], ["Ta", 0.3516, 0.6527, 0.7182], ["Si", 0.1712, 0.9821, 0.888], ["O", 0.0889, 0.8259, 0.7034], ["Si", 0.2325, 0.1768, 0.683], ["O", 0.1431, 0.2999, 0.8582], ["Ta", 0.6404, 0.6566, 0.6691], ["Si", 0.0873, 0.4175, 0.6674], ["O", 0.3747, 0.4305, 0.9162], ["Ta", 0.9927, 0.8571, 0.9447], ["Si", 0.3355, 0.8279, 0.6558]]}, "structure_after_r2scan": {"lattice_angstrom": [[9.228, 5.328, 0.0], [-9.228, 5.328, 0.0], [0.0, 0.0, 45.067]], "sites_fractional": [["Si", 0.9992, 0.4954, 0.6086], ["Si", 0.1646, 0.831, 0.6081], ["Si", 0.9903, 0.9979, 0.6072], ["Si", 0.1625, 0.3345, 0.6076], ["Si", 0.3321, 0.666, 0.6057], ["Si", 0.3224, 0.1679, 0.6118], ["Si", 0.4964, 0.5017, 0.6062], ["Si", 0.6644, 0.8305, 0.6075], ["Si", 0.4961, 0.9983, 0.6079], ["Si", 0.6691, 0.3359, 0.6106], ["Si", 0.8251, 0.6627, 0.6079], ["Si", 0.8273, 0.1593, 0.6068], ["C", 0.1628, 0.664, 0.5937], ["C", 0.3294, 0.0032, 0.5956], ["C", 0.1616, 0.1664, 0.5949], ["C", 0.3286, 0.4983, 0.5931], ["C", 0.4991, 0.8338, 0.5934], ["C", 0.4966, 0.3305, 0.5969], ["C", 0.6633, 0.6656, 0.5923], ["C", 0.8271, 0.996, 0.5922], ["C", 0.6625, 0.1666, 0.5954], ["C", 0.8335, 0.499, 0.5951], ["C", 0.9971, 0.8314, 0.5956], ["C", 0.9947, 0.3291, 0.5938], ["Si", 0.1653, 0.6659, 0.5521], ["Si", 0.3326, 0.0015, 0.553], ["Si", 0.1662, 0.1667, 0.5526], ["Si", 0.3324, 0.4998, 0.5517], ["Si", 0.5005, 0.8336, 0.5519], ["Si", 0.4993, 0.3318, 0.5534], ["Si", 0.6663, 0.6669, 0.5516], ["Si", 0.832, 0.999, 0.5515], ["Si", 0.6657, 0.1668, 0.5527], ["Si", 0.8335, 0.4996, 0.5528], ["Si", 0.9995, 0.8327, 0.5528], ["Si", 0.999, 0.3325, 0.5521], ["C", 0.1667, 0.5, 0.5384], ["C", 0.3333, 0.8333, 0.5384], ["C", 0.1667, 1.0, 0.5384], ["C", 0.3333, 0.3333, 0.5384], ["C", 0.5, 0.6667, 0.5384], ["C", 0.5, 0.1667, 0.5384], ["C", 0.6667, 0.5, 0.5384], ["C", 0.8333, 0.8333, 0.5384], ["C", 0.6667, 1.0, 0.5384], ["C", 0.8333, 0.3333, 0.5384], ["C", 0.0, 0.6667, 0.5384], ["C", 0.0, 0.1667, 0.5384], ["Si", 0.1667, 0.5, 0.4963], ["Si", 0.3333, 0.8333, 0.4963], ["Si", 0.1667, 1.0, 0.4963], ["Si", 0.3333, 0.3333, 0.4963], ["Si", 0.5, 0.6667, 0.4963], ["Si", 0.5, 0.1667, 0.4963], ["Si", 0.6667, 0.5, 0.4963], ["Si", 0.8333, 0.8333, 0.4963], ["Si", 0.6667, 1.0, 0.4963], ["Si", 0.8333, 0.3333, 0.4963], ["Si", 0.0, 0.6667, 0.4963], ["Si", 0.0, 0.1667, 0.4963], ["C", 0.1667, 0.6667, 0.4823], ["C", 0.3333, 0.0, 0.4823], ["C", 0.1667, 0.1667, 0.4823], ["C", 0.3333, 0.5, 0.4823], ["C", 0.5, 0.8333, 0.4823], ["C", 0.5, 0.3333, 0.4823], ["C", 0.6667, 0.6667, 0.4823], ["C", 0.8333, 0.0, 0.4823], ["C", 0.6667, 0.1667, 0.4823], ["C", 0.8333, 0.5, 0.4823], ["C", 0.0, 0.8333, 0.4823], ["C", 0.0, 0.3333, 0.4823], ["Si", 0.1667, 0.6667, 0.4405], ["Si", 0.3333, 0.0, 0.4405], ["Si", 0.1667, 0.1667, 0.4405], ["Si", 0.3333, 0.5, 0.4405], ["Si", 0.5, 0.8333, 0.4405], ["Si", 0.5, 0.3333, 0.4405], ["Si", 0.6667, 0.6667, 0.4405], ["Si", 0.8333, 0.0, 0.4405], ["Si", 0.6667, 0.1667, 0.4405], ["Si", 0.8333, 0.5, 0.4405], ["Si", 0.0, 0.8333, 0.4405], ["Si", 0.0, 0.3333, 0.4405], ["C", 1.0, 0.5, 0.4266], ["C", 0.1667, 0.8333, 0.4266], ["C", 0.0, 0.0, 0.4266], ["C", 0.1667, 0.3333, 0.4266], ["C", 0.3333, 0.6667, 0.4266], ["C", 0.3333, 0.1667, 0.4266], ["C", 0.5, 0.5, 0.4266], ["C", 0.6667, 0.8333, 0.4266], ["C", 0.5, 1.0, 0.4266], ["C", 0.6667, 0.3333, 0.4266], ["C", 0.8333, 0.6667, 0.4266], ["C", 0.8333, 0.1667, 0.4266], ["Si", 1.0, 0.5, 0.3846], ["Si", 0.1667, 0.8333, 0.3846], ["Si", 0.0, 0.0, 0.3846], ["Si", 0.1667, 0.3333, 0.3846], ["Si", 0.3333, 0.6667, 0.3846], ["Si", 0.3333, 0.1667, 0.3846], ["Si", 0.5, 0.5, 0.3846], ["Si", 0.6667, 0.8333, 0.3846], ["Si", 0.5, 1.0, 0.3846], ["Si", 0.6667, 0.3333, 0.3846], ["Si", 0.8333, 0.6667, 0.3846], ["Si", 0.8333, 0.1667, 0.3846], ["C", 0.1667, 0.6667, 0.3706], ["C", 0.3333, 0.0, 0.3706], ["C", 0.1667, 0.1667, 0.3706], ["C", 0.3333, 0.5, 0.3706], ["C", 0.5, 0.8333, 0.3706], ["C", 0.5, 0.3333, 0.3706], ["C", 0.6667, 0.6667, 0.3706], ["C", 0.8333, 0.0, 0.3706], ["C", 0.6667, 0.1667, 0.3706], ["C", 0.8333, 0.5, 0.3706], ["C", 0.0, 0.8333, 0.3706], ["C", 0.0, 0.3333, 0.3706], ["H", 0.1667, 0.6667, 0.3469], ["H", 0.3333, 0.0, 0.3469], ["H", 0.1667, 0.1667, 0.3469], ["H", 0.3333, 0.5, 0.3469], ["H", 0.5, 0.8333, 0.3469], ["H", 0.5, 0.3333, 0.3469], ["H", 0.6667, 0.6667, 0.3469], ["H", 0.8333, 0.0, 0.3469], ["H", 0.6667, 0.1667, 0.3469], ["H", 0.8333, 0.5, 0.3469], ["H", 0.0, 0.8333, 0.3469], ["H", 0.0, 0.3333, 0.3469], ["Si", 0.0025, 0.4989, 0.0008], ["Si", 0.1673, 0.8361, 0.9998], ["Si", 0.0054, 0.0028, 0.0042], ["Si", 0.1724, 0.3351, 0.0015], ["Si", 0.3347, 0.665, 0.0001], ["Si", 0.3387, 0.1736, 0.9991], ["Si", 0.5058, 0.5019, 0.0018], ["Si", 0.6736, 0.835, 0.9999], ["Si", 0.5037, 0.0051, 0.9981], ["Si", 0.6716, 0.3269, 0.997], ["Si", 0.836, 0.668, 0.9995], ["Si", 0.8328, 0.1625, 0.9989], ["C", 0.1686, 0.6685, 0.0134], ["C", 0.3357, 0.0031, 0.0121], ["C", 0.1732, 0.1705, 0.0152], ["C", 0.3379, 0.5022, 0.0152], ["C", 0.5027, 0.8349, 0.0117], ["C", 0.5076, 0.3341, 0.0134], ["C", 0.6702, 0.6682, 0.014], ["C", 0.8363, 0.0009, 0.015], ["C", 0.6695, 0.1655, 0.0141], ["C", 0.8346, 0.4984, 0.0121], ["C", 0.0022, 0.8327, 0.0155], ["C", 0.0017, 0.3316, 0.0134], ["Si", 0.1667, 0.6672, 0.0557], ["Si", 0.3339, 0.0011, 0.0551], ["Si", 0.1685, 0.1679, 0.0565], ["Si", 0.334, 0.5005, 0.0564], ["Si", 0.5005, 0.8338, 0.055], ["Si", 0.5018, 0.3328, 0.0554], ["Si", 0.6675, 0.6671, 0.0559], ["Si", 0.8331, 0.0003, 0.0563], ["Si", 0.667, 0.1666, 0.0555], ["Si", 0.8328, 0.4991, 0.0551], ["Si", 0.0001, 0.8325, 0.0565], ["Si", 0.9997, 0.3323, 0.0557], ["C", 0.1667, 0.5, 0.0697], ["C", 0.3333, 0.8333, 0.0697], ["C", 0.1667, 1.0, 0.0697], ["C", 0.3333, 0.3333, 0.0697], ["C", 0.5, 0.6667, 0.0697], ["C", 0.5, 0.1667, 0.0697], ["C", 0.6667, 0.5, 0.0697], ["C", 0.8333, 0.8333, 0.0697], ["C", 0.6667, 1.0, 0.0697], ["C", 0.8333, 0.3333, 0.0697], ["C", 0.0, 0.6667, 0.0697], ["C", 0.0, 0.1667, 0.0697], ["Si", 0.1667, 0.5, 0.1117], ["Si", 0.3333, 0.8333, 0.1117], ["Si", 0.1667, 1.0, 0.1117], ["Si", 0.3333, 0.3333, 0.1117], ["Si", 0.5, 0.6667, 0.1117], ["Si", 0.5, 0.1667, 0.1117], ["Si", 0.6667, 0.5, 0.1117], ["Si", 0.8333, 0.8333, 0.1117], ["Si", 0.6667, 1.0, 0.1117], ["Si", 0.8333, 0.3333, 0.1117], ["Si", 0.0, 0.6667, 0.1117], ["Si", 0.0, 0.1667, 0.1117], ["C", 0.1667, 0.6667, 0.1257], ["C", 0.3333, 0.0, 0.1257], ["C", 0.1667, 0.1667, 0.1257], ["C", 0.3333, 0.5, 0.1257], ["C", 0.5, 0.8333, 0.1257], ["C", 0.5, 0.3333, 0.1257], ["C", 0.6667, 0.6667, 0.1257], ["C", 0.8333, 0.0, 0.1257], ["C", 0.6667, 0.1667, 0.1257], ["C", 0.8333, 0.5, 0.1257], ["C", 0.0, 0.8333, 0.1257], ["C", 0.0, 0.3333, 0.1257], ["Si", 0.1667, 0.6667, 0.1676], ["Si", 0.3333, 0.0, 0.1676], ["Si", 0.1667, 0.1667, 0.1676], ["Si", 0.3333, 0.5, 0.1676], ["Si", 0.5, 0.8333, 0.1676], ["Si", 0.5, 0.3333, 0.1676], ["Si", 0.6667, 0.6667, 0.1676], ["Si", 0.8333, 0.0, 0.1676], ["Si", 0.6667, 0.1667, 0.1676], ["Si", 0.8333, 0.5, 0.1676], ["Si", 0.0, 0.8333, 0.1676], ["Si", 0.0, 0.3333, 0.1676], ["C", 1.0, 0.5, 0.1815], ["C", 0.1667, 0.8333, 0.1815], ["C", 0.0, 0.0, 0.1815], ["C", 0.1667, 0.3333, 0.1815], ["C", 0.3333, 0.6667, 0.1815], ["C", 0.3333, 0.1667, 0.1815], ["C", 0.5, 0.5, 0.1815], ["C", 0.6667, 0.8333, 0.1815], ["C", 0.5, 1.0, 0.1815], ["C", 0.6667, 0.3333, 0.1815], ["C", 0.8333, 0.6667, 0.1815], ["C", 0.8333, 0.1667, 0.1815], ["Si", 1.0, 0.5, 0.2235], ["Si", 0.1667, 0.8333, 0.2235], ["Si", 0.0, 0.0, 0.2235], ["Si", 0.1667, 0.3333, 0.2235], ["Si", 0.3333, 0.6667, 0.2235], ["Si", 0.3333, 0.1667, 0.2235], ["Si", 0.5, 0.5, 0.2235], ["Si", 0.6667, 0.8333, 0.2235], ["Si", 0.5, 1.0, 0.2235], ["Si", 0.6667, 0.3333, 0.2235], ["Si", 0.8333, 0.6667, 0.2235], ["Si", 0.8333, 0.1667, 0.2235], ["C", 0.1667, 0.6667, 0.2375], ["C", 0.3333, 0.0, 0.2375], ["C", 0.1667, 0.1667, 0.2375], ["C", 0.3333, 0.5, 0.2375], ["C", 0.5, 0.8333, 0.2375], ["C", 0.5, 0.3333, 0.2375], ["C", 0.6667, 0.6667, 0.2375], ["C", 0.8333, 0.0, 0.2375], ["C", 0.6667, 0.1667, 0.2375], ["C", 0.8333, 0.5, 0.2375], ["C", 0.0, 0.8333, 0.2375], ["C", 0.0, 0.3333, 0.2375], ["H", 0.1667, 0.6667, 0.2612], ["H", 0.3333, 0.0, 0.2612], ["H", 0.1667, 0.1667, 0.2612], ["H", 0.3333, 0.5, 0.2612], ["H", 0.5, 0.8333, 0.2612], ["H", 0.5, 0.3333, 0.2612], ["H", 0.6667, 0.6667, 0.2612], ["H", 0.8333, 0.0, 0.2612], ["H", 0.6667, 0.1667, 0.2612], ["H", 0.8333, 0.5, 0.2612], ["H", 0.0, 0.8333, 0.2612], ["H", 0.0, 0.3333, 0.2612], ["O", 0.8155, 0.1338, 0.6426], ["N", 0.6546, 0.5326, 0.799], ["O", 0.7273, 0.9824, 0.7021], ["O", 0.0117, 0.4804, 0.6451], ["O", 0.9025, 0.9775, 0.9212], ["N", 0.8143, 0.3618, 0.7692], ["Ta", 0.8863, 0.0642, 0.6738], ["Si", 0.6592, 0.1387, 0.9419], ["O", 0.2509, 0.2201, 0.7569], ["O", 0.5152, 0.8, 0.74], ["O", 0.0152, 0.6416, 0.7877], ["N", 0.8501, 0.6875, 0.9617], ["Si", 0.7379, 0.899, 0.8595], ["O", 0.2245, 0.7068, 0.7429], ["N", 0.1997, 0.3515, 0.9628], ["N", 0.216, 0.9292, 0.7586], ["O", 0.2645, 0.8992, 0.8785], ["Si", 0.7719, 0.9825, 0.9417], ["O", 0.8349, 0.8734, 0.8337], ["Ta", 0.1373, 0.6858, 0.8867], ["O", 0.2928, 0.1743, 0.6489], ["O", 0.7924, 0.1745, 0.817], ["O", 0.2532, 0.788, 0.8044], ["Si", 0.3575, 0.3584, 0.9499], ["O", 0.0339, 0.2564, 0.7496], ["Ta", 0.2124, 0.4555, 0.837], ["O", 0.0393, 0.8101, 0.9036], ["O", 0.5074, 0.1189, 0.8418], ["O", 0.6691, 0.8212, 0.6441], ["O", 0.1526, 0.844, 0.9632], ["Si", 0.0976, 0.6863, 0.8213], ["O", 0.0781, 0.0003, 0.862], ["O", 0.1865, 0.5239, 0.692], ["O", 0.3386, 0.8107, 0.6916], ["O", 0.9651, 0.5352, 0.9044], ["O", 0.8602, 0.0634, 0.8722], ["O", 0.3088, 0.6403, 0.9639], ["O", 0.69, 0.2775, 0.7027], ["O", 0.8752, 0.5476, 0.6924], ["O", 0.7725, 0.3687, 0.8565], ["Ta", 0.5171, 0.5517, 0.8859], ["Si", 0.495, 0.4428, 0.8165], ["O", 0.4975, 0.4942, 0.9654], ["O", 0.6809, 0.3011, 0.961], ["O", 0.8784, 0.6868, 0.7428], ["O", 0.652, 0.4999, 0.9036], ["Si", 0.1968, 0.3131, 0.7366], ["O", 0.7241, 0.0935, 0.7541], ["O", 0.6282, 0.4074, 0.7443], ["O", 0.0148, 0.7618, 0.8377], ["O", 0.4932, 0.5206, 0.6415], ["Si", 0.7195, 0.4113, 0.6804], ["Ta", 0.6697, 0.1429, 0.8541], ["N", 0.128, 0.5935, 0.8482], ["Ta", 0.2917, 0.1188, 0.7835], ["Ta", 0.0405, 0.1546, 0.8926], ["O", 0.8111, 0.7671, 0.6941], ["Si", 0.1791, 0.766, 0.7712], ["O", 0.6925, 0.3446, 0.6469], ["O", 0.3339, 0.6821, 0.6421], ["O", 0.3708, 0.4937, 0.8123], ["O", 0.0685, 0.3853, 0.8046], ["O", 0.6166, 0.9375, 0.85], ["Ta", 0.7761, 0.5303, 0.7701], ["O", 0.5058, 0.025, 0.7249], ["Si", 0.9088, 0.7026, 0.7068], ["O", 0.0566, 0.0683, 0.6911], ["O", 0.3876, 0.2678, 0.812], ["O", 0.0194, 0.0089, 0.9684], ["O", 0.6626, 0.7529, 0.8801], ["O", 0.2455, 0.6365, 0.9092], ["N", 0.6722, 0.2141, 0.9053], ["O", 0.0529, 0.3108, 0.9119], ["O", 0.4765, 0.1557, 0.7706], ["O", 0.345, 0.2083, 0.9626], ["Si", 0.6214, 0.9631, 0.7296], ["O", 0.6097, 0.4709, 0.6865], ["O", 0.6971, 0.8422, 0.9637], ["O", 0.2571, 0.3066, 0.7032], ["O", 0.0155, 0.4874, 0.9637], ["O", 0.1907, 0.8269, 0.6446], ["Ta", 0.6356, 0.2305, 0.7431], ["O", 0.1864, 0.1014, 0.908], ["Ta", 0.1585, 0.485, 0.9414], ["Ta", 0.7621, 0.4101, 0.8955], ["O", 0.1627, 0.3493, 0.6441], ["O", 0.1038, 0.002, 0.8053], ["O", 0.5106, 0.0278, 0.9621], ["O", 0.5295, 0.4593, 0.8525], ["O", 0.3129, 0.0956, 0.7012], ["Ta", 0.8998, 0.2531, 0.7818], ["O", 0.6525, 0.9885, 0.9212], ["O", 0.973, 0.2641, 0.6854], ["O", 0.7933, 0.6486, 0.643], ["O", 0.3572, 0.5569, 0.8676], ["N", 0.8109, 0.1389, 0.9608], ["Ta", 0.2719, 0.9204, 0.7177], ["O", 0.4757, 0.9719, 0.6444], ["O", 0.4891, 0.647, 0.6936], ["O", 0.9654, 0.9986, 0.6424], ["O", 0.2988, 0.4848, 0.7445], ["Si", 0.0002, 0.9073, 0.8318], ["Ta", 0.3476, 0.6394, 0.7181], ["Si", 0.164, 0.9651, 0.888], ["O", 0.0831, 0.8127, 0.7033], ["Si", 0.228, 0.1658, 0.6827], ["O", 0.1365, 0.2811, 0.8577], ["Ta", 0.6388, 0.6493, 0.6686], ["Si", 0.0842, 0.41, 0.6668], ["O", 0.3721, 0.4142, 0.9155], ["Ta", 0.991, 0.8491, 0.945], ["Si", 0.3347, 0.8228, 0.6557]]}, "definitions": "The barrier for holes is the channel's valence edge less the insulator's, and that for electrons is the insulator's conduction edge less the channel's. By our own rule, the glass's valence edge passes over one filled level for every 20 anions, which in oxides usually puts it 0.2 to 0.7 eV under the highest, and with nitrogen can put it further. Its conduction edge passes over up to as many empty levels that are spread over fewer than ten atoms.", "run_times": ["r²SCAN and HSE06 on the channel's crystal (8 atoms): 8 s on 16 vCPUs (Intel Xeon).", "melt, quench and vibrations of the glass with PET-MAD, 6 runs (107 atoms): 2,102 to 2,209 s each on 4 vCPUs (AMD EPYC).", "r²SCAN relaxation of the glass in the DFT code, 6 runs (107 atoms): 176 to 230 s each on 16 vCPUs (AMD EPYC, Intel Xeon).", "levels of the glass in the DFT code, once with HSE06 and twice with dielectric-dependent PBE0, 6 runs (107 atoms): 232 to 495 s each on 16 vCPUs (AMD EPYC, Intel Xeon).", "melt and quench of the insulator on the channel with PET-MAD, 10 runs (280 atoms): 1,139 to 3,876 s each on 16 vCPUs (AMD EPYC).", "r²SCAN relaxation of the stack in the DFT code, 10 runs (376 atoms): 168 to 391 s each on 16 vCPUs (AMD EPYC)."]}